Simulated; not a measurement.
{"formula": "Rb3AuGe4", "space_group": "Pmmn", "property": "band gap", "method": {"name": "HSE06, without phonons or spin–orbit coupling, but for the values that name the coupling", "program": "dft", "known_error": "In our tests on 150 semiconductors to which it gave 1 to 4 eV, HSE06 missed the measured gap by 0.3 eV on average, and was up to about 1 eV too narrow in ionic ones."}, "notes": ["HSE06's band edges were sought on its k-mesh, at points where the ground state's bands lie at or near their edges, and where its own levels pointed to a narrower gap. So a place that symmetry doesn't fix is usually taken from those bands, and is only rough.", "The change that spin–orbit coupling makes to the gap is from HSE06 made self-consistent with it.", "In our tests on 16 gaps under 4 eV, HSE06 with the coupling was 0.2 eV narrower than measured on average, and it can be 1 eV narrower in an ionic crystal.", "Coordinates of k are in the reciprocal axes of the conventional cell."], "values": {"band_gap_eV": 1.31, "gap_type": "indirect", "valence_top_at": "Γ", "conduction_bottom_at": "zone-boundary point k = (0.5, 0.5, 0)", "least_direct_gap_eV": 1.5, "least_direct_gap_at": "near k = (0, 0, 0.06)", "band_gap_with_spin_orbit_eV": 1.23, "least_direct_gap_with_spin_orbit_eV": 1.44}, "structure": {"origin_choice": 2, "cell": {"a": 6.943, "b": 12.505, "c": 6.136}, "sites": [["Rb", "2a", 0.25, 0.25, 0.0705], ["Rb", "4e", 0.25, 0.0149, 0.6661], ["Au", "2b", 0.25, 0.75, 0.8096], ["Ge", "4e", 0.25, 0.6404, 0.1724], ["Ge", "4f", 0.5543, 0.25, 0.5576]], "relaxed_in": "r²SCAN", "starting_structure": "a measured one from the Crystallography Open Database"}, "ground_state": {"method": "r²SCAN", "program": "dft", "energy_above_hull_meV_per_atom": 0, "band_gap_eV": 1.07, "band_gap_with_spin_orbit_eV": 0.98, "magnetic_order": "none"}, "run_times": {"this_property": ["HSE06 single point with band energies (16 atoms, 32 k-points, bands at 5 k-points): 44 s on 32 vCPUs (AMD EPYC).", "HSE06 single point with band energies (16 atoms, 8 k-points, bands at 2 k-points): 27 s on 16 vCPUs (AMD EPYC).", "HSE06+SOC single point with band energies (16 atoms, 8 k-points, bands at 2 k-points): 2.0 min on 32 vCPUs (AMD EPYC).", "Together these used 94 vCPU-minutes."]}}